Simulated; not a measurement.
{"material": "amorphous SiO₂/largely crystalline HfO₂ with an oxide layer of 75% Ta and 25% Ce", "family": "dipole layers between amorphous silica and largely crystalline hafnia", "design": {"dopant": "Ce", "codopant": "Ta", "share": 75}, "added_cations_1e14_per_cm2": {"Ce": 1.81, "Ta": 5.44}, "method": "Learned potentials made this structure. NEP89 quenched the two films, and PET-MAD relaxed them, and then, with every mass set to 25 u, melted the middle of the stack at 5000 K, held it at 3200 K for 4.5 ps, cooled it to 1400 K in 9 ps and then to 100 K, and relaxed it. r²SCAN at 500 eV (PAW, Γ point, dipole correction) then relaxed it for up to 12 steps, towards 0.12 eV/Å. Atoms tagged 0 stayed where the potentials put them, and those tagged 2 moved as one body. The undoped stacks' and crystalline oxides' values were calculated beforehand in the DFT code, with the same PAW files. A threshold shift is the vacuum step of a blank, which is the same stack with a layer of HfO₂, less this stack's.", "check_against_measurements": "This method missed its check: for six elements, differences between mean shifts were 0.32 V off, where 0.25 was allowed and predicting no change gives 0.44. That supports a large change's direction, and not its size. The other quantities are unchecked. No measured shift was compared for Ce.", "limits": "There is no silicon channel, gate metal or fixed charge, and the layer was put at the interface by hand. The potentials have no explicit long-range electrostatics. PET-MAD's energies favour large dipoles more than r²SCAN's do, so it probably exaggerates differences between layers. The slab's free faces can set its gap. The melt's height is fixed by an assumed volume for each oxide, which the added thickness mostly repeats.", "note": "This is one small glass. Its step scatters from glass to glass by 0.6 to 1.2 V, depending on the layer, so only the mean of many is a prediction. A state's shares are as the DFT code divides it among the atoms, and another division would give other shares.", "zero_of_the_shifts": "The blank only adds HfO₂ to HfO₂, which should shift nothing, yet its vacuum step lies 0.26 ± 0.05 V from that of the stack with no layer, for an unknown cause. So the zero of these shifts is unsure by about that much, and those from the blank were mostly more negative than the measured ones.", "threshold_shift_of_all_cells_V": {"mean": -0.377, "standard_error": 0.063, "cells": 125, "mean_from_the_stack_with_no_layer": -0.113}, "r2SCAN": {"vacuum_step_hafnia_less_silica_eV": -1.762, "slab_gap_eV": 1.153, "highest_filled_state_shares": {"O": 0.95, "Si": 0.03, "Hf": 0.0, "Ta": 0.01, "Ce": 0.0}, "lowest_empty_state_shares": {"O": 0.04, "Si": 0.0, "Hf": 0.0, "Ta": 0.0, "Ce": 0.95}, "threshold_shift_V": -0.237, "largest_force_left_eV_per_angstrom": 0.083, "dopants": {"Ce": {"effective_coordination_number": 4.89, "oxygen_bond_angstrom": 2.238, "share_of_its_oxygens_on_Si": 0.09, "share_of_its_oxygens_on_Hf": 0.64}, "Ta": {"effective_coordination_number": 4.39, "oxygen_bond_angstrom": 1.897, "share_of_its_oxygens_on_Si": 0.09, "share_of_its_oxygens_on_Hf": 0.48}}, "Si_O_Si_bridges": 45, "oxygens_on_one_Si": 6, "O_O_bonds": 0}, "HSE06_on_that_structure": {"vacuum_step_hafnia_less_silica_eV": -1.886, "slab_gap_eV": 2.622}, "structure_from_the_learned_potentials": {"cell_angstrom": [10.5, 10.5, 30.0], "elements": "O O O O Si O O Si O O O Si O O Si O O Si O O O O O O O O O O Si O Si O Si O O Si O Si O O O O Si O Si O O Si O O Si Si Si O O Si O O O O O Si Si O Si Si O Si Si Si O O O O O O O O O O O Hf Hf O Hf Hf O O O O O O O O O O O O O Hf O Hf O Hf O O O Hf O O O O Hf O O O O O Hf O Hf O Hf Hf Hf Hf Hf Hf Hf Hf O O O Hf Hf O O Hf O O O Hf O Hf Ta O O O O Ta O O O O Ta Ta O O O O O O Ce Ta O Ce Ta O O O O", "tags": "101111010100111100110011010010011000100010010101010101110000000101001001112111112221212111222121222222121211122211112212112111112122122222221112111111111111111111111111111", "positions_angstrom": [[1.286, 2.132, 9.864], [8.316, 8.392, 5.631], [5.639, 3.509, 11.592], [2.058, 0.897, 12.012], [1.724, 2.381, 11.406], [1.186, 1.135, 16.606], [6.318, 6.711, 5.453], [4.384, 3.51, 10.592], [1.421, 1.264, 5.707], [3.981, 8.02, 16.343], [6.534, 1.057, 6.132], [5.37, 5.598, 6.144], [4.126, 9.864, 10.373], [4.271, 4.858, 9.644], [9.3, 9.024, 13.022], [0.42, 2.993, 12.203], [9.181, 1.003, 5.773], [1.27, 0.757, 9.004], [4.203, 0.374, 16.912], [8.807, 1.58, 11.32], [0.269, 9.429, 5.907], [5.67, 9.144, 5.939], [9.496, 7.737, 12.08], [3.389, 7.428, 9.41], [2.613, 5.385, 7.748], [7.056, 6.942, 11.865], [7.86, 4.992, 8.309], [8.038, 2.604, 7.489], [5.664, 6.966, 12.735], [3.978, 0.631, 5.908], [2.709, 4.539, 6.363], [9.051, 6.243, 10.125], [3.608, 8.371, 10.749], [3.137, 3.019, 6.661], [5.168, 0.045, 8.205], [8.206, 8.943, 8.532], [0.963, 10.065, 10.051], [0.126, 0.5, 6.29], [1.202, 4.577, 5.771], [2.591, 0.856, 8.077], [2.98, 3.383, 11.452], [9.595, 8.329, 7.953], [6.825, 8.054, 6.214], [8.319, 6.864, 17.143], [2.78, 1.459, 6.576], [4.495, 2.068, 9.769], [8.992, 4.563, 5.969], [8.354, 7.358, 11.015], [10.44, 6.802, 5.979], [6.417, 0.55, 10.719], [10.389, 5.257, 6.452], [1.354, 9.973, 11.657], [3.793, 6.082, 8.588], [0.172, 9.854, 12.774], [9.5, 3.707, 10.105], [7.494, 0.834, 11.918], [3.939, 5.173, 5.476], [8.042, 10.459, 7.966], [7.034, 8.044, 7.843], [0.086, 0.824, 7.902], [4.993, 6.322, 7.545], [9.786, 8.22, 6.338], [7.77, 4.099, 6.959], [8.085, 8.703, 10.108], [9.235, 4.966, 9.178], [5.074, 0.542, 9.766], [6.305, 4.276, 6.301], [5.329, 0.082, 6.582], [9.375, 3.083, 11.591], [7.97, 1.132, 6.854], [10.423, 5.112, 8.086], [2.281, 8.649, 11.661], [1.999, 9.398, 18.369], [9.151, 0.131, 17.073], [5.808, 7.151, 24.493], [5.837, 2.626, 15.179], [2.279, 1.818, 18.923], [7.142, 3.918, 20.115], [9.963, 0.05, 20.888], [4.579, 8.882, 18.932], [8.57, 1.9, 22.731], [1.85, 8.897, 24.119], [4.437, 0.148, 23.02], [4.718, 0.13, 20.834], [9.684, 3.65, 23.02], [5.708, 5.442, 20.426], [5.849, 5.395, 22.537], [2.645, 2.114, 14.462], [0.669, 9.042, 15.644], [1.74, 4.777, 18.42], [8.25, 7.146, 24.546], [2.998, 0.148, 24.544], [3.322, 5.398, 22.732], [10.066, 1.792, 19.062], [0.557, 7.15, 24.491], [9.955, 3.662, 20.845], [5.808, 3.647, 24.495], [0.6, 8.896, 22.534], [2.998, 3.647, 24.547], [1.85, 5.397, 24.119], [8.249, 0.147, 24.544], [7.102, 8.897, 24.121], [1.914, 7.118, 20.154], [1.851, 1.896, 24.12], [9.727, 1.875, 14.656], [0.599, 5.398, 22.533], [7.14, 6.854, 20.164], [0.902, 8.906, 20.429], [7.504, 5.35, 14.658], [3.321, 1.899, 22.731], [8.572, 8.897, 22.73], [8.57, 5.399, 22.729], [8.718, 7.349, 19.097], [7.194, 0.232, 20.693], [9.923, 7.25, 20.858], [4.75, 7.189, 20.966], [8.249, 3.649, 24.547], [5.848, 1.89, 22.538], [6.558, 3.868, 13.33], [0.598, 1.889, 22.535], [3.417, 3.528, 18.987], [9.81, 5.484, 18.972], [7.101, 1.896, 24.122], [5.966, 8.88, 20.387], [3.583, 0.213, 19.063], [0.834, 5.347, 20.408], [0.983, 1.847, 20.473], [8.851, 3.43, 19.06], [4.436, 3.649, 23.024], [6.151, 1.992, 20.389], [2.998, 7.147, 24.545], [5.849, 8.896, 22.537], [2.061, 0.043, 20.659], [9.687, 0.149, 23.018], [7.101, 5.398, 24.122], [3.321, 8.898, 22.73], [0.558, 3.65, 24.489], [4.436, 7.15, 23.021], [5.808, 0.149, 24.493], [0.557, 0.148, 24.491], [7.49, 8.989, 18.956], [8.632, 0.179, 19.25], [10.061, 8.979, 18.814], [9.687, 7.148, 23.018], [5.038, 9.226, 15.327], [5.342, 5.497, 13.24], [6.669, 9.969, 15.901], [8.027, 9.959, 12.639], [4.314, 0.098, 14.388], [4.168, 1.844, 15.694], [2.021, 3.693, 20.637], [4.799, 1.928, 18.981], [7.544, 1.848, 18.734], [9.348, 3.88, 17.178], [0.479, 9.895, 17.122], [0.959, 2.329, 15.233], [1.047, 6.96, 17.366], [5.732, 8.016, 14.016], [1.224, 4.013, 15.906], [6.996, 1.685, 13.214], [3.64, 3.104, 16.925], [8.392, 3.938, 12.527], [3.118, 7.234, 18.142], [0.309, 5.226, 17.104], [4.68, 3.632, 20.875], [7.837, 1.158, 15.465], [8.553, 6.688, 15.303], [4.452, 5.368, 18.828], [8.828, 8.395, 14.454], [10.205, 5.931, 15.334], [4.59, 7.567, 11.706]]}, "structure_after_r2SCAN": {"cell_angstrom": [10.5, 10.5, 30.0], "elements": "O O O O Si O O Si O O O Si O O Si O O Si O O O O O O O O O O Si O Si O Si O O Si O Si O O O O Si O Si O O Si O O Si Si Si O O Si O O O O O Si Si O Si Si O Si Si Si O O O O O O O O O O O Hf Hf O Hf Hf O O O O O O O O O O O O O Hf O Hf O Hf O O O Hf O O O O Hf O O O O O Hf O Hf O Hf Hf Hf Hf Hf Hf Hf Hf O O O Hf Hf O O Hf O O O Hf O Hf Ta O O O O Ta O O O O Ta Ta O O O O O O Ce Ta O Ce Ta O O O O", "tags": "101111010100111100110011010010011000100010010101010101110000000101001001112111112221212111222121222222121211122211112212112111112122122222221112111111111111111111111111111", "positions_angstrom": [[1.27, 2.122, 9.884], [8.316, 8.392, 5.631], [5.71, 3.58, 11.479], [2.158, 0.87, 11.954], [1.828, 2.355, 11.375], [1.311, 1.323, 15.935], [6.318, 6.711, 5.453], [4.423, 3.542, 10.53], [1.421, 1.264, 5.707], [3.934, 8.243, 15.944], [6.534, 1.057, 6.132], [5.37, 5.598, 6.144], [4.118, 9.91, 10.359], [4.293, 4.888, 9.624], [9.31, 9.139, 12.942], [0.522, 2.928, 12.29], [9.181, 1.003, 5.773], [1.27, 0.757, 9.004], [4.195, 0.547, 16.49], [8.871, 1.614, 11.25], [0.269, 9.429, 5.907], [5.67, 9.144, 5.939], [9.474, 7.764, 12.115], [3.379, 7.447, 9.377], [2.613, 5.385, 7.748], [7.086, 6.874, 11.827], [7.86, 4.992, 8.309], [8.038, 2.604, 7.489], [5.686, 7.012, 12.678], [3.978, 0.631, 5.908], [2.709, 4.539, 6.363], [9.082, 6.25, 10.123], [3.632, 8.397, 10.696], [3.137, 3.019, 6.661], [5.168, 0.045, 8.205], [8.206, 8.943, 8.532], [1.002, 10.037, 10.015], [0.126, 0.5, 6.29], [1.202, 4.577, 5.771], [2.591, 0.856, 8.077], [3.02, 3.415, 11.389], [9.595, 8.329, 7.953], [6.825, 8.054, 6.214], [8.33, 6.985, 16.855], [2.78, 1.459, 6.576], [4.495, 2.097, 9.725], [8.992, 4.563, 5.969], [8.375, 7.359, 11.004], [10.44, 6.802, 5.979], [6.445, 0.611, 10.636], [10.389, 5.257, 6.452], [1.411, 9.962, 11.602], [3.793, 6.082, 8.588], [0.18, 9.945, 12.655], [9.627, 3.747, 10.126], [7.521, 0.898, 11.818], [3.939, 5.173, 5.476], [8.042, 10.459, 7.966], [7.034, 8.044, 7.843], [0.086, 0.824, 7.902], [4.993, 6.322, 7.545], [9.786, 8.22, 6.338], [7.77, 4.099, 6.959], [8.094, 8.7, 10.109], [9.235, 4.966, 9.178], [5.074, 0.573, 9.737], [6.305, 4.276, 6.301], [5.329, 0.082, 6.582], [9.438, 3.096, 11.584], [7.97, 1.132, 6.854], [10.423, 5.112, 8.086], [2.32, 8.636, 11.649], [2.115, 9.595, 17.97], [9.287, 0.309, 16.68], [5.967, 7.356, 24.067], [5.863, 2.857, 14.925], [2.388, 2.0, 18.486], [7.261, 4.097, 19.686], [10.122, 0.26, 20.465], [4.717, 9.084, 18.5], [8.729, 2.105, 22.305], [2.009, 9.102, 23.694], [4.596, 0.353, 22.594], [4.869, 0.335, 20.406], [9.843, 3.855, 22.594], [5.84, 5.637, 20.006], [6.007, 5.6, 22.111], [2.785, 2.436, 13.996], [0.837, 9.169, 15.306], [1.851, 4.917, 17.987], [8.408, 7.351, 24.12], [3.157, 0.353, 24.118], [3.48, 5.603, 22.306], [10.194, 1.997, 18.627], [0.716, 7.355, 24.066], [10.101, 3.859, 20.42], [5.967, 3.852, 24.069], [0.759, 9.101, 22.109], [3.157, 3.852, 24.122], [2.009, 5.602, 23.694], [8.408, 0.352, 24.118], [7.261, 9.102, 23.695], [2.047, 7.307, 19.725], [2.009, 2.101, 23.694], [9.646, 1.97, 14.397], [0.757, 5.603, 22.107], [7.284, 7.033, 19.772], [1.046, 9.116, 20.006], [7.503, 5.512, 14.426], [3.48, 2.104, 22.305], [8.731, 9.102, 22.305], [8.728, 5.604, 22.304], [8.868, 7.544, 18.733], [7.348, 0.458, 20.281], [10.08, 7.454, 20.449], [4.883, 7.386, 20.528], [8.408, 3.854, 24.121], [6.007, 2.095, 22.112], [6.586, 3.998, 13.214], [0.757, 2.094, 22.11], [3.539, 3.713, 18.571], [9.953, 5.673, 18.575], [7.26, 2.101, 23.696], [6.093, 9.069, 19.964], [3.702, 0.403, 18.659], [0.978, 5.531, 19.998], [1.109, 2.048, 20.047], [8.961, 3.626, 18.652], [4.594, 3.854, 22.598], [6.271, 2.182, 19.953], [3.157, 7.352, 24.119], [6.008, 9.101, 22.111], [2.21, 0.249, 20.254], [9.846, 0.354, 22.592], [7.26, 5.603, 23.696], [3.48, 9.103, 22.304], [0.717, 3.855, 24.063], [4.595, 7.355, 22.595], [5.967, 0.354, 24.067], [0.716, 0.353, 24.066], [7.638, 9.178, 18.588], [8.776, 0.37, 18.854], [10.2, 9.189, 18.402], [9.845, 7.354, 22.592], [5.075, 9.47, 15.061], [5.271, 5.561, 13.182], [6.698, 10.136, 15.74], [8.027, 10.008, 12.493], [4.467, 0.31, 14.0], [4.165, 2.061, 15.294], [2.167, 3.885, 20.224], [4.925, 2.106, 18.531], [7.667, 2.025, 18.261], [9.366, 4.114, 16.78], [0.658, 10.15, 16.696], [0.967, 2.54, 14.564], [1.166, 7.096, 16.978], [5.838, 8.128, 13.89], [1.194, 4.114, 15.435], [7.043, 1.761, 13.105], [3.687, 3.324, 16.524], [8.494, 3.978, 12.507], [3.22, 7.389, 17.742], [0.4, 5.376, 16.701], [4.82, 3.82, 20.446], [7.855, 1.347, 15.328], [8.559, 6.858, 15.038], [4.574, 5.552, 18.407], [8.868, 8.662, 14.421], [10.229, 6.13, 14.996], [4.671, 7.627, 11.608]]}, "run_times": ["melt and quench of 2 cells with the learned potential PET-MAD, 64 runs (171 atoms): 2,213 to 5,624 s each on 4 vCPUs (AMD EPYC, Intel Xeon).", "r²SCAN relaxation, 128 runs (171 atoms): 453 to 12,162 s each on 16 vCPUs (AMD EPYC, Intel Xeon).", "HSE06 single point, 4 runs (171 atoms): 829 to 1,451 s each on 16 vCPUs (Intel Xeon)."]}